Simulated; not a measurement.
{"formula": "VWMn4", "space_group": "F-43m", "property": "relaxed structure and formation energy", "method": {"name": "r²SCAN", "program": "dft", "known_error": "On magnetic metals in our tests, it missed measured formation enthalpies by 0.08 eV per atom and volumes by 2% on average. Its competing phases and elements may have used any of our builds. Put on one zero, their energies agreed within 0.13 meV per atom in nine of ten, but about one magnetic run in fifty ended in another state."}, "notes": ["A learned potential took the relaxation's first steps, and DFT finished it. No distortion of lower symmetry was looked for, except any that an order of spins or orbitals brings, so the crystal may be unstable against one.", "The values with spin–orbit coupling rest on a further run, with no atom moved and the spins started along c. All the others leave it out.", "The hull is built from a list of measured and predicted phases of these elements, in the same method. Most of those were relaxed by a learned potential and then loosely by DFT, which in a few left the potential's cell as it was.", "In our tests the cohesive energies of 22 transition metals missed by 0.4 eV per atom on average, and a compound carries its elements' errors in proportion.", "The states at the Fermi level are averaged over about 0.1 eV.", "The formation energy is relative to bcc V, bcc W and antiferromagnetic δ-Mn (lower in r²SCAN than its usual form).", "Our list of phases has no other structure of this formula, so none was compared.", "r²SCAN can give a metal moments that are too large, or that the real one lacks, and can choose the wrong order."], "caution": "Some of these results are doubtful; see the notes after them.", "values": {"formation_energy_eV_per_atom": 0.141, "energy_above_hull_meV_per_atom": 222, "cohesive_energy_eV_per_atom": 4.12, "band_gap_eV": 0.0, "states_at_fermi_level_per_eV_per_atom": 0.97, "unenhanced_sommerfeld_coefficient_mJ_per_K2_per_mol_of_atoms": 2.29, "density_g_per_cm3": 9.91, "volume_Å3_per_atom": 12.7, "magnetic_order": "ferrimagnetic", "kind_of_order_is_decided_in_this_method": false, "net_moment_μB_per_formula_unit": 1.08, "formation_energy_with_spin_orbit_eV_per_atom": 0.145, "band_gap_with_spin_orbit_eV": 0.0, "states_at_fermi_level_with_spin_orbit_per_eV_per_atom": 1.01, "dimensions_of_bonding": 3, "is_polar": false, "nearest_neighbours_Å": {"Mn–Mn": 2.37, "V–Mn": 2.79, "W–Mn": 2.79}, "neighbours": {"V": "12 Mn at 2.79 Å and 4 W at 2.91 Å", "W": "12 Mn at 2.79 Å and 4 V at 2.91 Å", "Mn": "6 Mn (3 at 2.37 and 3 at 2.39 Å), 3 V at 2.79 Å and 3 W at 2.79 Å [icosahedron]"}, "lowest_mixture_of_other_formulas": [{"formula": "VMn2", "space_group": "I4/mmm", "share_of_atoms": 0.5, "formation_energy_eV_per_atom": -0.161, "structure_is_by_analogy": true}, {"formula": "Mn", "share_of_atoms": 0.333}, {"formula": "W", "share_of_atoms": 0.167}], "energy_above_that_mixture_meV_per_atom": 222}, "structure": {"cell": {"a": 6.73}, "sites": [["V", "4a", 0, 0, 0], ["W", "4c", 0.25, 0.25, 0.25], ["Mn", "16e", 0.6255, 0.6255, 0.6255]], "relaxed_in": "r²SCAN", "before_relaxation": {"source": "a calculated one from the Alexandria database", "space_group": "F-43m", "cell": {"a": 6.629}, "sites": [["V", "4a", 0, 0, 0], ["W", "4c", 0.25, 0.25, 0.25], ["Mn", "16e", 0.6259, 0.6259, 0.6259]]}}, "notes_on_the_results": {"notes": ["The magnetic order is undecided, since the lowest states are too close to rank with confidence.", "In its magnetic order, a distortion strains the crystal by up to 2.0% and shifts atoms by up to 0.04 Å, which is averaged out in the structure that is given."]}, "run_times": {"relaxation_and_ground_state": ["The learned potential PET-OMat, first guess at the structure, which DFT may not use (6 atoms): 8 s on 4 vCPUs (AMD EPYC).", "r²SCAN single point, 3 runs (6 atoms, spin-polarised): from 16 s (5×5×5 k-mesh) to 25 s (432 k-points, light settings) on 4 vCPUs (AMD EPYC), summing to 61 s.", "r²SCAN relaxation (6 atoms, 8×8×8 k-mesh, spin-polarised, 13 steps): 35 s on 4 vCPUs (AMD EPYC).", "r²SCAN relaxation, 6 runs (spin-polarised): from 15 s (6 atoms, 8×8×8 k-mesh, 5 steps) to 72 s (12 atoms, 256 k-points, 10 steps) on 16 vCPUs (AMD EPYC), summing to 3.5 min.", "r²SCAN single point, 20 runs: from 5 s (6 atoms, 432 k-points, light settings) to 43 s (6 atoms, 1,152 k-points, spin-polarised) on 4 vCPUs (AMD EPYC), summing to 5.7 min.", "r²SCAN single point, 4 runs (spin-polarised): from 15 s (12 atoms, 216 k-points, light settings) to 50 s (12 atoms, 864 k-points) on 16 vCPUs (AMD EPYC), summing to 1.8 min.", "r²SCAN single point with band energies (6 atoms, 1,152 k-points, bands at 433 k-points, spin-polarised): 28 s on 16 vCPUs (AMD EPYC).", "r²SCAN single point with density of states (6 atoms, 6×6×6 k-mesh, 12×12×12 k-mesh for the density of states, spin-polarised): 13 s on 16 vCPUs (AMD EPYC).", "r²SCAN+SOC single point with density of states (6 atoms, 6×6×6 k-mesh, 12×12×12 k-mesh for the density of states): 56 s on 16 vCPUs (AMD EPYC).", "Together these used 2.3 vCPU-hours."]}}